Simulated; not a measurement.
{"formula": "Sc4TiZn5", "space_group": "P4/mmm", "property": "magnetic ordering temperature, exchange couplings and magnons", "method": {"name": "r²SCAN linear response, with a classical Monte Carlo", "program": "The DFT code and UppASD 6.0.2"}, "notes": ["The spins are turned slightly, with all the electrons free to relax, and the energy is mapped on E = −Σ J e·e over pairs of unit vectors, so a positive J favours parallel spins.", "The Curie–Weiss temperature is much rougher than an ordering temperature, and can have the wrong sign where couplings compete.", "A coupling's neighbours are the number of such pairs that an atom of its first site has, on average.", "An element's sites are numbered as they come in the structure.", "The remaining notes are on the crystal's structure and ground state.", "r²SCAN can give a metal moments that are too large, or that the real one lacks, and can choose the wrong order."], "caution": "Some of these results are doubtful; see the notes after them.", "structure": {"cell": {"a": 3.314, "c": 16.24}, "sites": [["Sc", "2g", 0, 0, 0.1908], ["Sc", "2g", 0, 0, 0.397], ["Ti", "1a", 0, 0, 0], ["Zn", "1d", 0.5, 0.5, 0.5], ["Zn", "2h", 0.5, 0.5, 0.0888], ["Zn", "2h", 0.5, 0.5, 0.2938]], "relaxed_in": "r²SCAN", "starting_structure": "a calculated one from the Alexandria database"}, "values": {"neel_temperature_K": 73, "mean_field_temperature_K": 131, "curie_weiss_temperature_K": -84, "model_keeps_the_order": true, "magnon_bandwidth_meV": 119, "fastest_magnon_speed_km_per_s": 39, "mean_spins_with_what_they_induce_μB": {"Ti": 1.24}, "chief_couplings": [{"pair": "Ti–Ti", "distance_Å": 3.31, "neighbours": 2, "spins": "parallel", "J_meV": 7.05}, {"pair": "Ti–Ti", "distance_Å": 3.31, "neighbours": 2, "spins": "opposed", "J_meV": -6.19}, {"pair": "Ti–Ti", "distance_Å": 4.69, "neighbours": 4, "spins": "opposed", "J_meV": -7.61}, {"pair": "Ti–Ti", "distance_Å": 6.63, "neighbours": 2, "spins": "parallel", "J_meV": 0.97}, {"pair": "Ti–Ti", "distance_Å": 6.63, "neighbours": 2, "spins": "parallel", "J_meV": -0.11}, {"pair": "Ti–Ti", "distance_Å": 7.41, "neighbours": 4, "spins": "opposed", "J_meV": 0.97}, {"pair": "Ti–Ti", "distance_Å": 7.41, "neighbours": 4, "spins": "parallel", "J_meV": 0.47}, {"pair": "Ti–Ti", "distance_Å": 9.94, "neighbours": 2, "spins": "parallel", "J_meV": 0.88}, {"pair": "Ti–Ti", "distance_Å": 9.94, "neighbours": 2, "spins": "opposed", "J_meV": 0.2}, {"pair": "Ti–Ti", "distance_Å": 16.58, "neighbours": 8, "spins": "half opposed", "J_meV": 0.08}]}, "ground_state": {"method": "r²SCAN", "program": "dft", "energy_above_hull_meV_per_atom": 13, "magnetic_order": "antiferromagnetic"}, "notes_on_the_results": {"notes": ["In this calculation it is a metal. The moment on Sc1 (0.14 μB) counts as induced, and not as a spin. Induced moments are by Hirshfeld's partitioning.", "All of one atom's couplings add up to: Ti +59.5 meV. In such a sum each counts as positive where it favours this order. The model fades them out between 12 and 24 Å, and each sum is of the faded ones, though the chief couplings are given whole. Pairs that the crystal's symmetry relates have different couplings in this order, which no Heisenberg model on a rigid lattice would give. The couplings are therefore averaged for all but the magnons, and then add up to: Ti +33.3 meV. In the model, parallel spins lie 28 meV per spin above this order, with the structure held.", "Cooled in UppASD, the model ends in another collinear order, 0.28 meV per spin below this order. That gain is only 1.7% of the cooled state's energy. In that state the Ti–Ti pairs at 16.58 Å that are opposed in this order have a mean cosine of +1.00, and the Ti–Ti pairs at 17.54 Å that are opposed in this order have a mean cosine of +1.00. It differs only in how its layers are stacked, so it counts as the same.", "In one direction its order has next to no stiffness, since its layers or chains are hardly coupled or since couplings cancel, and a lone layer or chain of such spins never quite orders. So the Monte Carlo's figure is only an estimate: the temperature at which the order spreads across the finite sample that was simulated, or across one of its layers. Whether and where the real crystal orders would depend on its anisotropy and on quantum fluctuations, which are left out.", "The magnons are from linear spin-wave theory without anisotropy. The long waves' speed in the slowest direction couldn't be settled. The higher magnons would be broadened by the electrons' spin flips.", "The response is on a k-mesh of 288 points, with a smearing of 0.1 eV.", "A metal's distant couplings converge slowly. In our test on 142 metals of up to 16 atoms, by the force theorem, a k-mesh 1.5 times as fine, with the couplings faded out by 36 Å, changed the mean-field temperature by a median 1%. It changed those stiffnesses and magnon speeds that we would give as values by a median 3%, and one in ten by over 14%, and it reversed the order's stability against small turns in 9 of the metals."]}, "run_times": {"this_property": ["r²SCAN single point (20 atoms, 40 k-points, spin-polarised, light settings): 16 s on 4 vCPUs (AMD EPYC).", "r²SCAN single point with exchange couplings (20 atoms, 288 k-points, spin-polarised): 17 min on 16 vCPUs (Intel Xeon).", "UppASD, classical Heisenberg Monte Carlo temperature scan with the model's ground state and spin waves (2 spins and 346 couplings per cell, supercells of some thousands of spins): 6.1 min on 2 vCPUs (AMD EPYC).", "Together these used 4.9 vCPU-hours."]}}